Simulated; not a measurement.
{"formula": "Ba2ZnAmO6", "space_group": "Fm-3m", "property": "refractive index and optical absorption", "method": {"name": "r²SCAN by independent particles, moved to HSE06's gap, without excitons, local fields, phonons or spin–orbit coupling", "program": "dft", "known_error": "We have no test on magnets, and in our tests on 54 other crystals with direct gaps over 1.2 eV, it missed the refractive index measured below the gap by 3% on average."}, "notes": ["Spin–orbit coupling, which is left out, splits a partly filled f shell, and may change the gap and this spectrum markedly.", "The onsets share the error of HSE06's gap. We have no test on such magnets, and in our tests on four magnetic dioxides of actinides HSE06 missed the measured gap by 0.3 eV on average.", "The remaining notes are on the crystal's structure and ground state.", "Nearly all the compounds of Am from which the hull is built are copies of like elements' compounds, so a missing competing phase is likelier than usual.", "A partly filled 5f shell has several states in r²SCAN, and a calculation can end in one that is up to 0.1 eV per atom above the lowest, with another gap and another ranking of the magnetic orders. In our tests against measurement, r²SCAN bound trivalent americium too weakly, by about 0.8 eV for each Am atom, and tetravalent by 0.4. So it can make americium divalent where it really isn't.", "r²SCAN puts the filled 5f levels of americium too high and the empty ones too low, so the real gap may be much wider than r²SCAN's, as it was by 1.5 to 2 eV in our tests of three dioxides.", "r²SCAN can choose the wrong magnetic order, or give one to a crystal that really has none."], "caution": "Some of these results are doubtful; see the notes after them.", "structure": {"cell": {"a": 8.342}, "sites": [["Ba", "8c", 0.25, 0.25, 0.25], ["Zn", "4a", 0, 0, 0], ["Am", "4b", 0.5, 0.5, 0.5], ["O", "24e", 0.2523, 0, 0]], "relaxed_in": "r²SCAN", "starting_structure": "a guess, made by putting other elements into another crystal's structure, with its cell estimated from like compounds, by learned potentials and a fit to DFT's volumes"}, "values": {"refractive_index_at_long_wavelengths": 2.27, "electronic_permittivity": 5.16, "refractive_index_at_589_nm": 2.41, "abbe_number": null, "onset_of_direct_absorption_at_1_per_μm_eV": 2.7, "onset_above_band_gap_eV": 0.44, "onset_of_direct_absorption_at_10_per_μm_eV": 2.86, "direct_absorption_at_589_nm_per_μm": 0, "efficiency_of_an_ideal_solar_cell_0.5_μm_thick_by_direct_absorption_percent": 7.7}, "ground_state": {"method": "r²SCAN", "program": "dft", "energy_above_hull_meV_per_atom": 0, "magnetic_order": "antiferromagnetic"}, "notes_on_the_results": {"notes": ["Every transition is moved up by 1.65 eV, which makes the least direct gap 2.30 eV, as in HSE06. The band gap in HSE06 is 2.26 eV, and without phonons nothing is absorbed between the two.", "The transition across r²SCAN's least direct gap is forbidden or nearly so: its Kane energy 2|p|²/m is under 0.01 eV. No transition at that point up to 3.0 eV higher has a mean Kane energy of 1 eV.", "Direct absorption that is under 1 per μm, but can still matter in a thick piece, begins at the least direct gap of 2.30 eV.", "The polarisations' onsets lie close together: their spread, from where one reaches 1 per μm to where all do, is 0.06 eV.", "Up to 9 eV, the mean ε₂, smoothed by 0.1 eV, has peaks of 1.9 at 2.9 eV, 6.6 at 5.0 eV, 5.2 at 5.8 eV and 3.2 at 6.9 eV.", "The mean index rises by 0.1654 from 656 to 486 nm, for an Abbe number of 8.5, which doesn't count, since the crystal absorbs at or near those wavelengths.", "Sunlight (AM1.5G) offers 9.7 mA/cm² above the band gap of 2.26 eV, of which a film 500 nm thick on a mirror, with no reflection at its front, absorbs 4.3. With only the radiative loss of a perfect absorber with that gap, a film's efficiency would be 7.7%. That is as uncertain as the absorption near the edge.", "The shift exceeds the gap that it corrects, so the strength of the absorption near the edge is uncertain. Where that absorption is strong, the index is uncertain too, even at long wavelengths. In a magnet one shift for all transitions is crude, and those within an ion's own shell, which colour many such crystals, are missing. Its magnetic order, with its orbitals, has less symmetry than the given structure, and so adds to any difference between polarisations. Domains, or warmth, would average that part out. With Am, spin–orbit coupling could lower the edge by anything from almost nothing to about 1.2 eV, and no value from this spectrum is corrected for that. If p, d or f levels of Am form a band edge, spin–orbit coupling mixes them, which can brighten a weak or forbidden transition, though not one that parity forbids. r²SCAN misplaces the f levels of Am, so the transitions from or to them are unreliable.", "The order of its spins splits polarisations that the given structure makes alike, so the spread of the onsets is unsure, and the birefringence may owe something to that order.", "The remaining notes are on the crystal's structure and ground state.", "The ground state's moments on americium are the spins alone, without the orbital moments that spin–orbit coupling brings. The real moments on americium, and their order, may be quite different, or they may vanish.", "A distortion to a lower symmetry strains the crystal by up to 0.4% and shifts atoms by up to 0.08 Å, which is averaged out in the structure that is given."]}, "run_times": {"this_property": ["HSE06 single point, 2 runs (20 atoms, 32 k-points, spin-polarised): 2.9 to 4.3 min each on 16 vCPUs (Intel Xeon).", "PBEsol+U single point, 2 runs (20 atoms, 8 k-points, spin-polarised): 21 to 22 s each on 4 vCPUs (Intel Xeon).", "PBEsol+U search for the lowest filling of the orbitals (20 atoms, 8 k-points, spin-polarised, light settings): 39 s on 4 vCPUs (Intel Xeon).", "r²SCAN single point with independent-particle optics, 2 runs (20 atoms, 150 k-points, spin-polarised): 62 s (1 k-point for the optics, 71 empty bands) and 16 min (106 empty bands, k·p interpolation between the k-points) on 16 vCPUs (Intel Xeon).", "Together these used 6.5 vCPU-hours."]}}